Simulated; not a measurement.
{"formula": "Cu8Si", "space_group": "I4/mmm", "property": "orbital make-up of the electronic states", "method": {"name": "r²SCAN, with Löwdin's projections of the states", "program": "our DFT code", "known_error": "In our tests on 61 crystals, our DFT code and VASP agreed within 0.05 eV on a centre and 1 point on a share nine times in ten, but another choice of orbitals often changes a share by 10 to 60% of itself, and typically moves a centre by 0.1 eV, or by 0.3 for an early metal's d and 0.7 for a metal's p."}, "notes": ["Our DFT code projects the states on free atoms' orbitals, made orthogonal by Löwdin's method, and our own script averages over energy, so counts and shares are approximate.", "A shell's centre is the mean energy of the middle 80% of its filled states, over all its element's atoms, and its marks are the means around their 10% and 90% points. Its count includes its share of the bonds, so a formally empty shell has one too.", "Energies are from the Fermi level, and states are counted down to −12 eV, or −17 for Si 3p. A shell may have gaps between its marks, so its centre is a mean and needn't be a level. Weight in a distant band can pull a mark far out, and the centre too.", "Densities of states are of both spins, and are converged to about 5%, except beside narrow peaks and in dips. Those at the Fermi level are averaged over about 0.1 eV, so beside a steep edge they take in its tail."], "caution": "Some of these results are doubtful; see the notes after them.", "values": {"filled_shells": {"Cu 3d": {"electrons_per_atom": 9.8, "centre_eV": -3.3, "lower_mark_eV": -4.9, "upper_mark_eV": -2.0}, "Si 3p": {"electrons_per_atom": 3.4, "centre_eV": -4.63, "lower_mark_eV": -7.6, "upper_mark_eV": -0.6}}, "states_at_the_fermi_level_per_eV_per_atom": 0.28, "mean_states_per_eV_per_atom_in_ranges_from_the_fermi_level": {"−1.5 to 0 eV": 0.36, "−0.3 to 0 eV": 0.29, "0 to 0.3 eV": 0.29, "0 to 1.5 eV": 0.26}, "shares_at_the_fermi_level_percent": {"Cu 3d": 31, "Si 3p": 19, "the rest": 50}, "states_at_the_fermi_level_per_eV_per_atom_of_its_element": {"Cu 3d": 0.099, "Si 3p": 0.49}}, "structure": {"cell": {"a": 7.544, "c": 3.642}, "sites": [["Cu", "8h", 0.335, 0.335, 0], ["Cu", "8i", 0.3321, 0, 0], ["Si", "2a", 0, 0, 0]], "relaxed_in": "r²SCAN", "starting_structure": "a calculated one from the Alexandria database"}, "ground_state": {"method": "r²SCAN", "program": "our DFT code", "energy_above_hull_meV_per_atom": 16, "magnetic_order": "none"}, "notes_on_the_results": {"notes": ["Within 1.5 eV of the Fermi level the density of states, per eV and atom and averaged over about 0.1 eV, is highest (0.47) at −1.40 eV. Within 1.5 eV of the Fermi level it is lowest (0.20) at the upper end of that range.", "The rest of the states lies in shells that aren't named, such as most elements' outer s, or in no orbital, as between the atoms. At the Fermi level it is so large that the named shells are a poor description. Most metals' empty p shells aren't projected on, so their neighbours' counts and shares take in part of that weight."]}, "run_times": {"this_property": ["Our DFT code, r²SCAN single point with density of states (9 atoms, 11×11×11 k-mesh, 20×20×20 k-mesh for the density of states): 28 s on 16 vCPUs (AMD EPYC)."]}}